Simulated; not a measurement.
{"formula": "Li4PbCrO6", "space_group": "C2", "property": "Bader charges", "method": {"name": "r²SCAN, with Bader's analysis of the density", "program": "our DFT code", "known_error": "In our tests on over 100 crystals, our DFT code's and VASP's mean charges of an element differed by 0.01 e in the median, and by about 0.3 e at most, in perchlorates, where our DFT code's match a calculation with all the electrons."}, "notes": ["Sites are numbered by element in the order of the structure's list, and are given only where an element's atoms differ by 0.05 e or more.", "A Bader charge is not an oxidation state: in a salt it's usually smaller, and in an alloy it also counts how the atoms share the space.", "Our own script averages the atoms' charges, and gives any maximum of the density on a bond between two like atoms of a non-metal or metalloid to those atoms.", "The values leave out spin–orbit coupling.", "The remaining notes are on the crystal's structure and ground state.", "r²SCAN can choose the wrong magnetic order, or give one to a crystal that really has none."], "caution": "The crystal's structure or ground state is in some doubt; see the notes after the results.", "structure": {"cell": {"a": 5.261, "b": 9.222, "c": 5.128, "beta": 108.56}, "sites": [["Li", "2a", 0, 0, 0], ["Li", "2a", 0, 0.2837, 0], ["Li", "2a", 0, 0.6782, 0], ["Li", "2b", 0, 0.8088, 0.5], ["Pb", "2b", 0, 0.4845, 0.5], ["Cr", "2b", 0, 0.1469, 0.5], ["O", "4c", 0.2362, 0.1517, 0.269], ["O", "4c", 0.2182, 0.0146, 0.7341], ["O", "4c", 0.2194, 0.3058, 0.7322]], "relaxed_in": "r²SCAN", "starting_structure": "a calculated one from the Open Quantum Materials Database"}, "values": {"mean_charges_e": {"Li": 0.9, "Pb": 2.07, "Cr": 2.04, "O": -1.29}, "charges_of_unlike_sites_e": {"O1": -1.33, "O2": -1.21, "O3": -1.32}, "mean_basin_volumes_Å3": {"Li": 3.1, "Pb": 13.5, "Cr": 6.8, "O": 14.2}}, "ground_state": {"method": "r²SCAN", "program": "our DFT code", "energy_above_hull_meV_per_atom": 88, "magnetic_order": "antiferromagnetic"}, "notes_on_the_results": {"notes": ["The remaining notes are on the crystal's structure and ground state.", "Without a U, the gap in r²SCAN of a compound with moments on an open d shell can be several times too narrow."]}, "run_times": {"this_property": ["Our DFT code, r²SCAN single point with Bader charges (24 atoms, 168 k-points, spin-polarised): 55 s on 16 vCPUs (Intel Xeon)."]}}